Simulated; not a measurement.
{"material": "amorphous SiO₂/largely crystalline HfO₂ with an oxide layer of 50% Nd and 50% Sc, at 3.6×10¹⁴ cations/cm²", "family": "thinner and thicker dipole layers between amorphous silica and largely crystalline hafnia", "design": {"dopant": "Sc", "codopant": "Nd", "share": 50, "cations": 4}, "added_cations_1e14_per_cm2": {"Nd": 1.81, "Sc": 1.81}, "method": "Learned potentials made this structure. NEP89 quenched the two films, and PET-MAD relaxed them, and then, with every mass set to 25 u, melted the middle of the stack at 5000 K, held it at 3200 K for 4.5 ps, cooled it to 1400 K in 9 ps and then to 100 K, and relaxed it. r²SCAN in our DFT code at 500 eV (PAW, Γ point, dipole correction) then relaxed it for up to 12 steps, towards 0.12 eV/Å. Atoms tagged 0 stayed where the potentials put them, and those tagged 2 moved as one body. The undoped stacks' and crystalline oxides' values were calculated beforehand in our DFT code, with the same PAW files. A threshold shift is the vacuum step of a blank, which is the same stack with a layer of HfO₂, less this stack's. The learned potential is poor for open 4f shells, so it melted La in place of Nd, and only the DFT relaxation tells the two apart. There Nd is trivalent, with its 4f electrons held in the core, so their levels are left out of the gap. The blank's layer has as many cations as this one. What HSE06 adds to the blank is taken from a blank with eight. No cell was tested for whether bonds still join the silica to the hafnia.", "check_against_measurements": "At this dose the method failed its check. With La, Al and Y, mean shifts from the blank were 0.165 V off, where predicting no shift gives 0.166, though the three came out in the measured order. From the stack with no layer, which wasn't the check's zero, they were 0.05 V off. The measured values were interpolated or scaled from other doses, and the other elements and quantities are unchecked at this one. No measured shift was compared for Nd. Measured with Sc alone, in other stacks: −0.05 V for a whole film of its oxide, with fixed charge taken out (Adachi et al., ECS Transactions 11(4), 157, 2007).", "limits": "There is no silicon channel, gate metal or fixed charge, and the layer was put at the interface by hand. The potentials have no explicit long-range electrostatics. PET-MAD's energies favour large dipoles more than r²SCAN's do, so it probably exaggerates differences between layers. The slab's free faces can set its gap. The melt's height is fixed by an assumed volume for each oxide, which the added thickness mostly repeats.", "note": "This is one small glass. Its step scatters from glass to glass by 0.6 to 1.2 V, depending on the layer, so only the mean of many is a prediction. A state's shares are as our DFT code divides it among the atoms, and another division would give other shares.", "caution": "Some of these results are doubtful; see the notes after them.", "zero_of_the_shifts": "The blank only adds HfO₂ to HfO₂, which should shift nothing, yet its vacuum step lies 0.21 ± 0.05 V from that of the stack with no layer, for an unknown cause. So the zero of these shifts is unsure by about that much, and those from the blank were mostly more negative than the measured ones.", "threshold_shift_of_all_cells_V": {"mean": -0.239, "standard_error": 0.07, "cells": 127, "mean_from_the_stack_with_no_layer": -0.028}, "r2SCAN": {"vacuum_step_hafnia_less_silica_eV": -0.888, "slab_gap_eV": 4.333, "highest_filled_state_shares": {"Si": 0.0, "O": 0.95, "Hf": 0.04, "Nd": 0.0, "Sc": 0.01}, "lowest_empty_state_shares": {"Si": 0.01, "O": 0.41, "Hf": 0.26, "Nd": 0.24, "Sc": 0.08}, "threshold_shift_V": -0.656, "largest_force_left_eV_per_angstrom": 0.117, "dopants": {"Nd": {"effective_coordination_number": 5.85, "oxygen_bond_angstrom": 2.429, "share_of_its_oxygens_on_Si": 0.43, "share_of_its_oxygens_on_Hf": 0.71}, "Sc": {"effective_coordination_number": 5.46, "oxygen_bond_angstrom": 2.111, "share_of_its_oxygens_on_Si": 0.17, "share_of_its_oxygens_on_Hf": 0.83}}, "Si_O_Si_bridges": 44, "oxygens_on_one_Si": 8, "O_O_bonds": 0}, "structure_from_the_learned_potentials": {"cell_angstrom": [10.5, 10.5, 28.0], "elements": "Si O Si Si Si O O O O Si O O Si O O O O O Si O O Si O O Si Si O Si O Si O O O O Si O O Si O Si O O O Si Si O Si Si Si O Si O O O Si O O O O O O O O Si O O O O O Si O O O Hf Hf Hf Hf Hf Hf O Hf O Hf O O O O O Hf Hf O O O O Hf O O O Hf O O O O O Hf O O O O Hf Hf Hf Hf O O O O O O O O Hf O Hf O O O Hf O O O O Hf O O O O Hf O Hf O O Hf O Nd O O O Sc Sc O Nd O O", "tags": "1111011000111011111000110010011000100100011110010011110001100100001101111212212111112121222112222111121212112122121122111121122111221122222212221111111111", "positions_angstrom": [[7.633, 9.524, 13.302], [8.05, 10.372, 11.984], [5.841, 7.784, 11.812], [2.309, 7.336, 9.662], [8.864, 7.868, 6.562], [10.37, 1.947, 12.17], [1.623, 6.205, 10.596], [5.533, 2.681, 6.899], [7.373, 4.471, 6.259], [2.384, 2.802, 9.115], [4.228, 7.929, 11.773], [9.316, 3.888, 10.526], [5.002, 5.068, 11.981], [10.433, 10.126, 8.79], [4.282, 10.251, 10.842], [8.732, 1.276, 9.987], [9.312, 7.985, 10.534], [3.525, 1.95, 9.912], [8.057, 7.48, 9.678], [9.747, 3.645, 5.61], [7.304, 3.575, 8.703], [9.928, 2.061, 5.99], [6.003, 6.275, 12.372], [8.746, 8.446, 13.696], [4.35, 5.27, 9.019], [6.373, 3.944, 7.41], [2.194, 8.694, 10.57], [0.784, 9.171, 7.778], [3.167, 4.187, 8.9], [1.87, 5.546, 12.078], [0.977, 4.214, 12.116], [6.188, 0.344, 5.88], [8.029, 0.079, 7.726], [1.421, 7.861, 8.463], [0.124, 3.194, 11.19], [2.064, 2.247, 7.651], [4.922, 0.519, 8.233], [6.817, 3.15, 13.536], [10.311, 8.581, 6.641], [8.949, 4.845, 6.392], [3.718, 6.763, 9.098], [3.252, 8.223, 14.767], [6.229, 8.846, 12.969], [8.529, 4.515, 9.263], [4.741, 0.896, 9.811], [1.906, 10.106, 7.095], [2.13, 1.106, 6.518], [7.615, 1.218, 11.164], [5.07, 1.144, 6.733], [5.334, 5.141, 7.75], [6.353, 0.713, 15.445], [9.728, 3.91, 17.589], [6.177, 1.316, 10.435], [7.872, 5.874, 9.794], [7.746, 10.481, 6.12], [3.649, 1.097, 5.934], [9.071, 6.394, 5.887], [5.138, 4.881, 10.384], [5.488, 3.836, 12.902], [9.815, 1.931, 7.619], [0.899, 1.515, 5.52], [6.908, 1.249, 16.851], [9.45, 4.824, 7.949], [9.256, 0.728, 8.558], [8.181, 7.773, 8.047], [7.981, 8.925, 5.68], [3.432, 5.216, 12.338], [7.568, 2.326, 12.363], [8.751, 1.072, 5.403], [3.308, 9.253, 11.626], [6.656, 8.03, 10.418], [1.033, 2.789, 9.93], [1.845, 6.598, 19.007], [7.07, 9.207, 22.168], [3.593, 5.505, 18.385], [8.82, 6.623, 21.069], [5.318, 1.371, 21.066], [0.307, 1.763, 14.108], [5.318, 6.621, 21.07], [8.918, 6.494, 18.894], [2.016, 9.827, 14.957], [8.658, 1.224, 18.931], [1.208, 3.348, 16.647], [10.446, 10.344, 14.45], [1.817, 0.002, 22.538], [1.91, 4.174, 18.312], [0.073, 5.214, 20.59], [2.75, 9.838, 16.845], [0.069, 9.21, 22.169], [1.818, 6.621, 21.074], [0.065, 10.464, 20.585], [5.415, 6.444, 18.86], [1.802, 1.054, 19.003], [3.567, 10.459, 20.582], [0.069, 3.958, 22.171], [7.07, 2.484, 20.779], [1.816, 2.808, 22.594], [5.365, 1.421, 18.964], [9.039, 4.876, 15.824], [1.335, 6.567, 13.188], [4.815, 4.107, 17.35], [8.82, 8.059, 22.596], [5.951, 2.151, 14.624], [5.318, 10.5, 22.539], [7.15, 6.907, 17.645], [0.07, 7.74, 20.779], [5.018, 9.433, 18.149], [0.328, 1.541, 16.65], [8.817, 0.0, 22.543], [4.198, 3.134, 15.794], [8.82, 1.372, 21.068], [3.569, 9.208, 22.167], [10.477, 0.537, 18.326], [1.818, 8.061, 22.597], [8.775, 6.875, 16.024], [10.336, 9.367, 17.433], [7.071, 10.458, 20.583], [3.568, 7.734, 20.781], [3.337, 6.723, 16.847], [7.771, 8.902, 17.427], [3.197, 2.014, 16.946], [4.452, 8.442, 16.381], [0.068, 2.492, 20.776], [3.617, 0.47, 18.316], [0.561, 5.608, 16.421], [7.07, 7.734, 20.78], [8.816, 5.25, 22.54], [0.188, 5.584, 18.494], [10.402, 3.527, 14.963], [7.401, 4.955, 17.016], [5.319, 2.808, 22.593], [3.565, 5.207, 20.587], [9.35, 8.765, 15.828], [0.723, 8.17, 15.213], [7.066, 5.208, 20.585], [3.568, 2.485, 20.779], [5.317, 5.249, 22.543], [3.567, 3.956, 22.17], [8.82, 2.809, 22.596], [1.816, 1.373, 21.065], [7.585, 10.486, 14.634], [5.319, 8.059, 22.594], [7.069, 3.956, 22.168], [1.818, 5.251, 22.55], [0.121, 8.522, 12.265], [2.154, 1.422, 14.482], [2.692, 4.264, 15.393], [6.007, 7.339, 16.119], [2.005, 6.577, 15.246], [6.852, 10.34, 18.461], [7.794, 4.066, 14.377], [7.081, 3.222, 18.388], [5.065, 10.303, 15.476], [2.356, 9.741, 12.816]]}, "structure_after_r2SCAN": {"cell_angstrom": [10.5, 10.5, 28.0], "elements": "Si O Si Si Si O O O O Si O O Si O O O O O Si O O Si O O Si Si O Si O Si O O O O Si O O Si O Si O O O Si Si O Si Si Si O Si O O O Si O O O O O O O O Si O O O O O Si O O O Hf Hf Hf Hf Hf Hf O Hf O Hf O O O O O Hf Hf O O O O Hf O O O Hf O O O O O Hf O O O O Hf Hf Hf Hf O O O O O O O O Hf O Hf O O O Hf O O O O Hf O O O O Hf O Hf O O Hf O Nd O O O Sc Sc O Nd O O", "tags": "1111011000111011111000110010011000100100011110010011110001100100001101111212212111112121222112222111121212112122121122111121122111221122222212221111111111", "positions_angstrom": [[7.698, 9.578, 13.23], [8.068, 10.421, 11.905], [5.883, 7.844, 11.791], [2.28, 7.268, 9.641], [8.864, 7.868, 6.562], [10.323, 1.956, 12.162], [1.612, 6.068, 10.484], [5.533, 2.681, 6.899], [7.373, 4.471, 6.259], [2.384, 2.802, 9.115], [4.269, 7.958, 11.772], [9.345, 3.923, 10.516], [5.025, 5.136, 11.96], [10.433, 10.126, 8.79], [4.207, 10.203, 10.725], [8.721, 1.336, 9.942], [9.366, 7.979, 10.538], [3.533, 1.969, 9.913], [8.104, 7.493, 9.688], [9.747, 3.645, 5.61], [7.304, 3.575, 8.703], [9.928, 2.061, 5.99], [6.043, 6.331, 12.339], [8.81, 8.504, 13.621], [4.35, 5.27, 9.019], [6.373, 3.944, 7.41], [2.154, 8.562, 10.626], [0.784, 9.171, 7.778], [3.167, 4.187, 8.9], [1.882, 5.519, 12.001], [1.022, 4.175, 12.101], [6.188, 0.344, 5.88], [8.029, 0.079, 7.726], [1.421, 7.861, 8.463], [0.125, 3.182, 11.181], [2.064, 2.247, 7.651], [4.922, 0.519, 8.233], [6.944, 3.291, 13.436], [10.311, 8.581, 6.641], [8.949, 4.845, 6.392], [3.718, 6.763, 9.098], [3.445, 8.417, 14.654], [6.278, 8.909, 12.943], [8.529, 4.527, 9.264], [4.722, 0.896, 9.796], [1.906, 10.106, 7.095], [2.13, 1.106, 6.518], [7.611, 1.259, 11.112], [5.07, 1.144, 6.733], [5.334, 5.141, 7.75], [6.552, 0.875, 15.356], [9.936, 4.114, 17.442], [6.147, 1.292, 10.443], [7.878, 5.887, 9.796], [7.746, 10.481, 6.12], [3.649, 1.097, 5.934], [9.071, 6.394, 5.887], [5.161, 4.886, 10.374], [5.533, 3.955, 12.951], [9.815, 1.931, 7.619], [0.899, 1.515, 5.52], [7.218, 1.412, 16.709], [9.45, 4.824, 7.949], [9.256, 0.728, 8.558], [8.181, 7.773, 8.047], [7.981, 8.925, 5.68], [3.452, 5.262, 12.295], [7.571, 2.434, 12.234], [8.751, 1.072, 5.403], [3.292, 9.226, 11.585], [6.702, 8.075, 10.402], [1.031, 2.754, 9.925], [2.087, 6.818, 18.803], [7.327, 9.463, 21.964], [3.827, 5.681, 18.225], [9.077, 6.879, 20.865], [5.574, 1.627, 20.862], [0.347, 1.846, 14.1], [5.575, 6.877, 20.866], [9.165, 6.73, 18.704], [2.121, 9.942, 14.884], [8.925, 1.447, 18.74], [1.458, 3.553, 16.461], [10.489, 10.417, 14.412], [2.074, 0.258, 22.333], [2.141, 4.375, 18.136], [0.33, 5.47, 20.386], [2.944, 10.008, 16.738], [0.326, 9.466, 21.965], [2.075, 6.877, 20.869], [0.322, 10.72, 20.38], [5.634, 6.681, 18.663], [2.057, 1.319, 18.788], [3.824, 10.715, 20.378], [0.326, 4.214, 21.966], [7.327, 2.74, 20.574], [2.073, 3.064, 22.39], [5.623, 1.661, 18.753], [9.242, 5.028, 15.662], [1.369, 6.61, 13.055], [5.062, 4.282, 17.222], [9.077, 8.315, 22.392], [6.156, 2.305, 14.565], [5.575, 10.756, 22.335], [7.377, 7.039, 17.476], [0.327, 7.996, 20.574], [5.255, 9.639, 18.022], [0.502, 1.742, 16.467], [9.074, 0.256, 22.339], [4.465, 3.394, 15.62], [9.077, 1.628, 20.864], [3.826, 9.463, 21.963], [10.737, 0.722, 18.154], [2.075, 8.317, 22.393], [9.017, 7.003, 15.903], [10.622, 9.567, 17.234], [7.328, 10.713, 20.379], [3.825, 7.99, 20.577], [3.565, 6.868, 16.664], [8.024, 9.071, 17.28], [3.425, 2.224, 16.688], [4.65, 8.601, 16.285], [0.325, 2.748, 20.572], [3.863, 0.699, 18.107], [0.806, 5.752, 16.237], [7.327, 7.99, 20.575], [9.073, 5.506, 22.336], [0.428, 5.805, 18.3], [10.61, 3.705, 14.824], [7.595, 5.106, 16.85], [5.576, 3.064, 22.389], [3.822, 5.463, 20.383], [9.514, 8.921, 15.72], [0.886, 8.26, 15.015], [7.323, 5.464, 20.381], [3.825, 2.741, 20.575], [5.574, 5.505, 22.339], [3.824, 4.212, 21.966], [9.077, 3.064, 22.392], [2.073, 1.629, 20.861], [7.712, 10.599, 14.51], [5.576, 8.315, 22.389], [7.326, 4.212, 21.964], [2.075, 5.507, 22.345], [0.196, 8.538, 12.307], [2.198, 1.492, 14.318], [2.927, 4.472, 15.199], [6.246, 7.568, 15.96], [2.226, 6.716, 15.075], [7.09, 10.506, 18.309], [7.984, 4.202, 14.199], [7.377, 3.318, 18.192], [5.243, 10.51, 15.446], [2.328, 9.776, 12.736]]}, "notes_on_the_results": {"known_limit": "Where our DFT code holds a lanthanide's 4f shell in the core, it uses pslibrary's PAW files with an added f projector. That projector was set by agreement with VASP, so a repeat in VASP isn't wholly independent. "}, "run_times": ["melt and quench of 2 cells with the learned potential PET-MAD, 64 runs (154 atoms): 2,997 to 4,966 s each on 4 vCPUs (AMD EPYC, Intel Xeon).", "r²SCAN relaxation in our DFT code, 128 runs (154 atoms): 98 to 805 s each on 16 vCPUs (AMD EPYC, Intel Xeon).", "HSE06 single point in our DFT code, 4 runs (154 atoms): 372 to 585 s each on 16 vCPUs (AMD EPYC)."]}